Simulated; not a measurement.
{"formula": "Na2Cr2SbS6", "space_group": "C2/m", "property": "orbital make-up of the electronic states", "method": {"name": "r²SCAN, with Löwdin's projections of the states", "program": "our DFT code", "known_error": "In our tests on 61 crystals, our DFT code and VASP agreed within 0.05 eV on a centre and 1 point on a share nine times in ten, but another choice of orbitals often changes a share by 10 to 60% of itself, and typically moves a centre by 0.1 eV, or by 0.3 for an early metal's d and 0.7 for a metal's p."}, "notes": ["Our DFT code projects the states on free atoms' orbitals, made orthogonal by Löwdin's method, and our own script averages over energy, so counts and shares are approximate.", "A shell's centre is the mean energy of the middle 80% of its filled states, over all its element's atoms, and its marks are the means around their 10% and 90% points. Its count includes its share of the bonds, so a formally empty shell has one too.", "Energies are from the valence-band top, and states are counted down to −17 eV. A shell may have gaps between its marks, so its centre is a mean and needn't be a level. Weight in a distant band can pull a mark far out, and the centre too.", "The shares of the highest filled and the lowest empty state are means over any states that are degenerate with them. Those within 0.3 eV can differ, since a flatter band nearby can outweigh that state.", "The rest of the states lies in shells that aren't named, such as most elements' outer s, or in no orbital, as between the atoms. Most metals' empty p shells aren't projected on, so their neighbours' counts and shares take in part of that weight.", "These states are calculated without spin–orbit coupling, which would split Sb 5p.", "The remaining notes are on the crystal's structure and ground state.", "r²SCAN can choose the wrong magnetic order, or give one to a crystal that really has none."], "caution": "The crystal's structure or ground state is in some doubt; see the notes after the results.", "structure": {"cell": {"a": 6.246, "b": 10.944, "c": 6.932, "beta": 106.94}, "sites": [["Na", "4g", 0, 0.1617, 0], ["Cr", "4h", 0, 0.3327, 0.5], ["Sb", "2c", 0, 0, 0.5], ["S", "4i", 0.2893, 0, 0.2963], ["S", "8j", 0.2405, 0.1783, 0.7011]], "relaxed_in": "r²SCAN", "starting_structure": "a calculated one from the Alexandria database"}, "values": {"filled_shells": {"Cr 3d": {"electrons_per_atom": 4.7, "centre_eV": -2.69, "lower_mark_eV": -5.7, "upper_mark_eV": -1.4}, "Sb 5s": {"electrons_per_atom": 1.7, "centre_eV": -9.13, "lower_mark_eV": -14.7, "upper_mark_eV": -1.0}, "Sb 5p": {"electrons_per_atom": 2.3, "centre_eV": null, "lower_mark_eV": null, "upper_mark_eV": -3.0}, "S 3p": {"electrons_per_atom": 4.8, "centre_eV": -3.34, "lower_mark_eV": -5.4, "upper_mark_eV": -1.5}}, "shares_within_0.3_eV_of_the_valence_band_top_percent": {"S 3p": 59, "Sb 5s": 23, "Cr 3d": 15, "the rest": 4}, "shares_within_0.3_eV_of_the_conduction_band_bottom_percent": {"S 3p": 59, "Sb 5s": 18, "Cr 3d": 15, "the rest": 7}, "shares_of_the_highest_filled_state_percent": {"S 3p": 61, "Sb 5s": 22, "Cr 3d": 12, "the rest": 5}, "shares_of_the_lowest_empty_state_percent": {"S 3p": 59, "Sb 5s": 19, "Cr 3d": 12, "Sb 5p": 1, "the rest": 9}, "other_spins_edge_below_the_valence_band_top_eV": 1.08, "other_spins_edge_above_the_conduction_band_bottom_eV": 1.27, "top_and_bottom_have_opposite_spins": true}, "ground_state": {"method": "r²SCAN", "program": "our DFT code", "energy_above_hull_meV_per_atom": 1, "magnetic_order": "ferromagnetic", "kind_of_order_is_decided_in_this_method": false}, "notes_on_the_results": {"notes": ["Part of Sb 5p lies far down, among the s bands, which pull its lower mark down to −13.5 eV, and can pull its centre too, which comes out at −6.48 eV, so neither is given as a value.", "The remaining notes are on the crystal's structure and ground state.", "The magnetic order is undecided, since the lowest states are too close to rank with confidence.", "Without a U, the gap in r²SCAN of a compound with moments on an open d shell can be several times too narrow."]}, "run_times": {"this_property": ["Our DFT code, r²SCAN single point with density of states (11 atoms, 180 k-points, 1,089-point k-mesh for the density of states, spin-polarised): 78 s on 16 vCPUs (Intel Xeon)."]}}